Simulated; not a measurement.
{"formula": "Fe5Rh", "space_group": "Cmmm", "property": "electric field gradients and quadrupole couplings", "method": {"name": "r²SCAN", "program": "dft", "known_error": "In our tests on 74 crystals, none a known magnet or with a U, 83 quadrupole couplings lay typically 10% from the measured ones, but small ones can be far off, and in four salts with nearly degenerate d orbitals Fe's Mössbauer splittings were mostly 1.6 to 3 times too large."}, "notes": ["The gradients are for atoms at rest. Vzz is the tensor's principal value of largest size. A site's number counts its element's sites in the structure's order.", "The gradients are those of the magnetic state, whose order, uneven filling of the orbitals or slight distortion can give a site a gradient or an asymmetry that the structure's symmetry forbids. Where it makes a site's atoms differ, the largest is given.", "The remaining notes are on the crystal's structure and ground state.", "r²SCAN puts the magnetic metals Cr, Fe and Co too low in energy beside many of their compounds, so one that has been made can seem unstable, most of all where that element is among its competing phases.", "r²SCAN can give a metal moments that are too large, or that the real one lacks, and can choose the wrong order."], "caution": "Some of these results are doubtful; see the notes after them.", "structure": {"cell": {"a": 4.111, "b": 8.788, "c": 4.087}, "sites": [["Fe", "2a", 0, 0, 0], ["Fe", "4i", 0, 0.3297, 0], ["Fe", "4j", 0, 0.1667, 0.5], ["Rh", "2c", 0.5, 0, 0.5]], "relaxed_in": "r²SCAN", "starting_structure": "a calculated one from the Alexandria database"}, "values": {"sites": {"Fe1": {"Vzz_1e21_V_per_m2": 0.69, "asymmetry": 0.82, "Vzz_axis": "along a"}, "Fe2": {"Vzz_1e21_V_per_m2": 0.62, "asymmetry": 0.5, "Vzz_axis": "along c"}, "Fe3": {"Vzz_1e21_V_per_m2": -0.91, "asymmetry": 0.81, "Vzz_axis": "along c"}, "Rh": {"Vzz_1e21_V_per_m2": 1.51, "asymmetry": 0.71}}}, "ground_state": {"method": "r²SCAN", "program": "dft", "energy_above_hull_meV_per_atom": 8, "magnetic_order": "ferromagnetic"}, "notes_on_the_results": {"notes": ["By Löwdin's projections, Fe1's d orbitals hold 6.77 electrons, and dxy + dx²−y² − (dxz + dyz)/2 − dz² is +0.03, with z along the axis of Vzz; Fe2's d orbitals hold 6.70 electrons, and dxy + dx²−y² − (dxz + dyz)/2 − dz² is +0.07, with z along the axis of Vzz; Fe3's d orbitals hold 6.70 electrons, and dxy + dx²−y² − (dxz + dyz)/2 − dz² is −0.08, with z along the axis of Vzz. These counts move charge from anions to cations, so they compare only between sites with like neighbours, and to about 0.03 electron. A positive imbalance makes Vzz more positive, but uneven p orbitals, which aren't counted, often outweigh it.", "At Rh, a coarser mesh of k-points may change the gradient by up to a quarter, or by 0.04 × 10²¹ V/m² where it is small.", "Where the asymmetry is near 1, Vzz's sign and axis say little.", "The remaining notes are on the crystal's structure and ground state.", "Another structure of this formula, one from Alexandria in space group C2/m, lies 8 meV per atom below the crystal.", "The ground state leaves out spin–orbit coupling, which is strong on Rh, and can change or remove the moments, and with them the order and any gap."]}, "run_times": {"this_property": ["r²SCAN single point with electric field gradients, 2 runs (6 atoms, spin-polarised): 44 s (2,560 k-points) and 1.8 min (5,400 k-points) on 16 vCPUs (Intel Xeon).", "r²SCAN single point (6 atoms, 1,152 k-points, spin-polarised): 1.8 min on 4 vCPUs (Intel Xeon).", "Together these used 47 vCPU-minutes."]}}